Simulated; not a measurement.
{"series": "The ions of Rh(Me-amd)(CO)ₙ, in the gas", "what_changes": "the number of CO ligands, n", "about": "These values are gathered from the members' own records, and the series may have further members that aren't given here. A pair of members is compared in the methods that have both. The methods disagree on it if two put it in opposite orders, each by more than any stated margin, and it's otherwise too close to tell if one is within that margin. Signs are counted likewise. A percentage is null where the mean size is within the margin. Agreement between methods doesn't show that they're right.", "quantities": [{"quantity": "the vertical ionisation energy, in eV", "methods_and_checks": ["Single points in PySCF, in a triple-zeta basis with diffuse functions (quadruple zeta for CCSD(T)), on ωB97X-D3(BJ) structures, with a shared spin–orbit shift and, unless the value is vertical, zero-point energy. A member may never have been made. The check that follows covers only the members that are marked as within it. On 24 measured vertical ionisation energies of transition metals' compounds (d⁰ and d¹⁰ halides and oxides, metallocenes and two carbonyls), ωB97M-V is off by a mean of 0.22 eV (2.3%), which passes the limit of 5% that was set beforehand, as do its trends."], "members": [{"member": "Rh(Me-amd)", "note": "In the reference determinant of CCSD(T), Rh(Me-amd)⁺ at the neutral's structure is a mixture of spins (⟨S²⟩ is 0.98, against 0.75 for a pure doublet), which makes CCSD(T) and B2GP-PLYP-D3(BJ) less sure. The triplet of Rh(Me-amd) lies too close to its singlet to be sure of its spin. Its own record has more doubts.", "ωB97M-V": 6.4, "PBE0-D3(BJ)": 6.28, "r²SCAN-D4": 6.23, "B2GP-PLYP-D3(BJ)": 6.49, "CCSD(T)": 6.41}, {"member": "Rh(Me-amd)(CO)", "note": "In B2GP-PLYP-D3(BJ), Rh(Me-amd)(CO)⁺ at the neutral's structure slid away from the electronic state that it started in.", "ωB97M-V": 7.17, "PBE0-D3(BJ)": 7.08, "r²SCAN-D4": 7.0, "B2GP-PLYP-D3(BJ)": 7.39}, {"member": "Rh(Me-amd)(CO)2", "ωB97M-V": 7.59, "PBE0-D3(BJ)": 7.52, "r²SCAN-D4": 7.47, "B2GP-PLYP-D3(BJ)": 7.84}], "agreement": {"margin": 0.05, "all methods": {"on_each_member's_sign": {"agree": 3, "disagree": 0}, "on_each_pair's_order": {"agree": 3, "disagree": 0}}, "PBE0-D3(BJ) against ωB97M-V": {"on_each_member's_sign": {"agree": 3, "disagree": 0}, "on_each_pair's_order": {"agree": 3, "disagree": 0}, "mean_difference": -0.0933, "mean_absolute_difference_as_percent_of_the_mean_size": 1.3, "mean_absolute_difference_in_changes_between_members_as_percent_of_their_mean_size": 4.2}, "r²SCAN-D4 against ωB97M-V": {"on_each_member's_sign": {"agree": 3, "disagree": 0}, "on_each_pair's_order": {"agree": 3, "disagree": 0}, "mean_difference": -0.153, "mean_absolute_difference_as_percent_of_the_mean_size": 2.2, "mean_absolute_difference_in_changes_between_members_as_percent_of_their_mean_size": 4.2}, "B2GP-PLYP-D3(BJ) against ωB97M-V": {"on_each_member's_sign": {"agree": 3, "disagree": 0}, "on_each_pair's_order": {"agree": 3, "disagree": 0}, "mean_difference": 0.187, "mean_absolute_difference_as_percent_of_the_mean_size": 2.6, "mean_absolute_difference_in_changes_between_members_as_percent_of_their_mean_size": 13.4}}}, {"quantity": "the adiabatic ionisation energy, in eV", "methods_and_checks": ["Single points in PySCF, in a triple-zeta basis with diffuse functions (quadruple zeta for CCSD(T)), on ωB97X-D3(BJ) structures, with a shared spin–orbit shift and, unless the value is vertical, zero-point energy. A member may never have been made. Each ion has the lowest form that any start reached. Other isomers weren't searched for, and may lie lower. The check that follows covers only the members that are marked as within it. On 23 measured adiabatic ionisation energies of transition metals' compounds (small oxides, carbonyls, Cp compounds and three monofluorides), ωB97M-V is off by a mean of 0.22 eV (2.9%), which passes the limit of 5% that was set beforehand, as do its trends."], "members": [{"member": "Rh(Me-amd)", "note": "The triplet of Rh(Me-amd) lies too close to its singlet to be sure of its spin. In the reference determinant of CCSD(T), Rh(Me-amd) is a mixture of spins (⟨S²⟩ is 0.49, against 0.00 for a pure singlet), which makes CCSD(T) and B2GP-PLYP-D3(BJ) less sure.", "ωB97M-V": 6.29, "PBE0-D3(BJ)": 6.14, "r²SCAN-D4": 6.04, "B2GP-PLYP-D3(BJ)": 6.23, "CCSD(T)": 6.24}, {"member": "Rh(Me-amd)(CO)", "ωB97M-V": 6.83, "PBE0-D3(BJ)": 6.78, "r²SCAN-D4": 6.76, "B2GP-PLYP-D3(BJ)": 6.96}, {"member": "Rh(Me-amd)(CO)2", "ωB97M-V": 7.15, "PBE0-D3(BJ)": 7.11, "r²SCAN-D4": 7.11, "B2GP-PLYP-D3(BJ)": 7.47}], "agreement": {"margin": 0.05, "all methods": {"on_each_member's_sign": {"agree": 3, "disagree": 0}, "on_each_pair's_order": {"agree": 3, "disagree": 0}}, "PBE0-D3(BJ) against ωB97M-V": {"on_each_member's_sign": {"agree": 3, "disagree": 0}, "on_each_pair's_order": {"agree": 3, "disagree": 0}, "mean_difference": -0.08, "mean_absolute_difference_as_percent_of_the_mean_size": 1.2, "mean_absolute_difference_in_changes_between_members_as_percent_of_their_mean_size": 12.8}, "r²SCAN-D4 against ωB97M-V": {"on_each_member's_sign": {"agree": 3, "disagree": 0}, "on_each_pair's_order": {"agree": 3, "disagree": 0}, "mean_difference": -0.12, "mean_absolute_difference_as_percent_of_the_mean_size": 1.8, "mean_absolute_difference_in_changes_between_members_as_percent_of_their_mean_size": 24.4}, "B2GP-PLYP-D3(BJ) against ωB97M-V": {"on_each_member's_sign": {"agree": 3, "disagree": 0}, "on_each_pair's_order": {"agree": 3, "disagree": 0}, "mean_difference": 0.13, "mean_absolute_difference_as_percent_of_the_mean_size": 2.5, "mean_absolute_difference_in_changes_between_members_as_percent_of_their_mean_size": 44.2}}}, {"quantity": "the adiabatic electron affinity, in eV", "methods_and_checks": ["Single points in PySCF, in a triple-zeta basis with diffuse functions (quadruple zeta for CCSD(T)), on ωB97X-D3(BJ) structures, with a shared spin–orbit shift and, unless the value is vertical, zero-point energy. A member may never have been made. Each ion has the lowest form that any start reached. Other isomers weren't searched for, and may lie lower. The check that follows covers only the members that are marked as within it. On 36 measured adiabatic electron affinities of transition metals' compounds (mostly oxides and carbonyls, with only two halides), ωB97M-V is off by a mean of 0.20 eV (9.8%), which passes the limit of 12% that was set beforehand, as do its trends."], "members": [{"member": "Rh(Me-amd)", "note": "The methods disagree on the spin of Rh(Me-amd)⁻: the doublet is lower in ωB97M-V, by up to 0.03 eV. The relaxed Rh(Me-amd)⁻ is taken as the quartet in every method. The triplet of Rh(Me-amd) lies too close to its singlet to be sure of its spin. Its own record has more doubts.", "ωB97M-V": 0.26, "PBE0-D3(BJ)": 0.43, "r²SCAN-D4": 0.51, "B2GP-PLYP-D3(BJ)": 0.37, "CCSD(T)": 0.37}, {"member": "Rh(Me-amd)(CO)", "ωB97M-V": 1.04, "PBE0-D3(BJ)": 1.11, "r²SCAN-D4": 1.23, "B2GP-PLYP-D3(BJ)": 1.28}, {"member": "Rh(Me-amd)(CO)2", "ωB97M-V": 0.26, "PBE0-D3(BJ)": 0.39, "r²SCAN-D4": 0.54, "B2GP-PLYP-D3(BJ)": 0.45}], "agreement": {"margin": 0.05, "all methods": {"on_each_member's_sign": {"agree": 3, "disagree": 0}, "on_each_pair's_order": {"agree": 2, "disagree": 0, "too_close_to_tell": 1}}, "PBE0-D3(BJ) against ωB97M-V": {"on_each_member's_sign": {"agree": 3, "disagree": 0}, "on_each_pair's_order": {"agree": 2, "disagree": 0, "too_close_to_tell": 1}, "mean_difference": 0.123, "mean_absolute_difference_as_percent_of_the_mean_size": 23.7, "mean_absolute_difference_in_changes_between_members_as_percent_of_their_mean_size": 12.8}, "r²SCAN-D4 against ωB97M-V": {"on_each_member's_sign": {"agree": 3, "disagree": 0}, "on_each_pair's_order": {"agree": 2, "disagree": 0, "too_close_to_tell": 1}, "mean_difference": 0.24, "mean_absolute_difference_as_percent_of_the_mean_size": 46.2, "mean_absolute_difference_in_changes_between_members_as_percent_of_their_mean_size": 11.5}, "B2GP-PLYP-D3(BJ) against ωB97M-V": {"on_each_member's_sign": {"agree": 3, "disagree": 0}, "on_each_pair's_order": {"agree": 2, "disagree": 0, "too_close_to_tell": 1}, "mean_difference": 0.18, "mean_absolute_difference_as_percent_of_the_mean_size": 34.6, "mean_absolute_difference_in_changes_between_members_as_percent_of_their_mean_size": 16.7}}}, {"quantity": "the peak of the total cross section for ionisation by electrons, in Å²", "methods_and_checks": ["The binary-encounter-Bethe (BEB) model, on PySCF's Hartree–Fock orbitals with its threshold moved to DFT's ionisation energy, or on G₀W₀'s levels from ωB97X-D3(BJ). Both have core potentials beyond Ne. On 1 measured peak cross section of a transition metal's compound, BEB on Hartree–Fock's levels is off by 0.30 Å² (2.0%), but that is too few to judge."], "members": [{"member": "Rh(Me-amd)", "note": "The triplet of Rh(Me-amd) lies too close to its singlet to be sure of its spin. In the reference determinant of CCSD(T), Rh(Me-amd) is a mixture of spins (⟨S²⟩ is 0.49, against 0.00 for a pure singlet), which makes CCSD(T) and B2GP-PLYP-D3(BJ) less sure.", "BEB on Hartree–Fock's levels": 21.7, "BEB on G₀W₀'s levels": 26.0}, {"member": "Rh(Me-amd)(CO)", "BEB on Hartree–Fock's levels": 22.5, "BEB on G₀W₀'s levels": 26.7}, {"member": "Rh(Me-amd)(CO)2", "BEB on Hartree–Fock's levels": 24.0, "BEB on G₀W₀'s levels": 28.4}], "agreement": {"BEB on G₀W₀'s levels against BEB on Hartree–Fock's levels": {"on_each_member's_sign": {"agree": 3, "disagree": 0}, "on_each_pair's_order": {"agree": 3, "disagree": 0}, "mean_difference": 4.3, "mean_absolute_difference_as_percent_of_the_mean_size": 18.9, "mean_absolute_difference_in_changes_between_members_as_percent_of_their_mean_size": 8.7}}}, {"quantity": "the mean static electronic polarisability, in Å³", "methods_and_checks": ["ωB97M-V without its VV10 term, in PySCF, with all electrons in x2c-TZVPPall and diffuse functions. The polarisability is the electronic part alone, from the dipole in small static fields. The check that follows covers only the members that are marked as within it. On 16 measured polarisabilities (of hydrides, halides, three metallocenes and OsO4), ωB97M-V is off by a mean of 0.31 Å³ (3.6%), which passes the limit of 6% that was set beforehand, as do its trends."], "members": [{"member": "Rh(Me-amd)", "note": "The triplet of Rh(Me-amd) lies too close to its singlet to be sure of its spin. In the reference determinant of CCSD(T), Rh(Me-amd) is a mixture of spins (⟨S²⟩ is 0.49, against 0.00 for a pure singlet), which makes CCSD(T) and B2GP-PLYP-D3(BJ) less sure.", "ωB97M-V": 15.4}, {"member": "Rh(Me-amd)(CO)", "ωB97M-V": 17.6}, {"member": "Rh(Me-amd)(CO)2", "ωB97M-V": 19.4}]}]}